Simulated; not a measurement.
{"formula": "Ba2Te3O8", "space_group": "C2/c", "property": "electric field gradients and quadrupole couplings", "method": {"name": "r²SCAN+rVV10", "program": "dft", "known_error": "In our tests on 74 crystals, 83 quadrupole couplings of various elements lay typically 10% from the measured ones, and within 25% four times in five, though small ones can be far off."}, "notes": ["The gradients are for atoms at rest. Vzz is the tensor's principal value of largest size. A coupling is the size of eQVzz/h, for the isotope's tabulated quadrupole moment Q (Stone, IAEA, INDC(NDS)-0833, 2021). A site's number counts its element's sites in the structure's order.", "Spin–orbit coupling is left out, which can move the gradients at and beside Te. In our tests it moved some heavy elements' by next to nothing, and Bi's in Bi₂Se₃ by over half.", "The remaining notes are on the crystal's structure and ground state.", "The gap in r²SCAN+rVV10 is typically 20 to 30% too narrow, by our tests."], "caution": "Some of these results are doubtful; see the notes after them.", "structure": {"cell": {"a": 14.74, "b": 6.309, "c": 13.724, "beta": 98.93}, "sites": [["Ba", "8f", 0.2248, 0.1301, 0.3528], ["Te", "4e", 0, 0.8442, 0.25], ["Te", "8f", 0.1183, 0.0955, 0.084], ["O", "8f", 0.0522, 0.0245, 0.3496], ["O", "8f", 0.1219, 0.1225, 0.6843], ["O", "8f", 0.1738, 0.3016, 0.1693], ["O", "8f", 0.2202, 0.021, 0.5394]], "relaxed_in": "r²SCAN+rVV10", "starting_structure": "a guess, made by putting other elements into another crystal's structure, and relaxing or resizing it with learned potentials"}, "values": {"sites": {"Ba": {"Vzz_1e21_V_per_m2": 6.83, "asymmetry": 0.29, "isotope": "137Ba", "quadrupole_coupling_size_MHz": 39.0, "highest_NQR_line_MHz": 19.8}, "Te1": {"Vzz_1e21_V_per_m2": -54.9, "asymmetry": 0.91}, "Te2": {"Vzz_1e21_V_per_m2": -46.3, "asymmetry": 0.45}, "O1": {"Vzz_1e21_V_per_m2": 11.5, "asymmetry": 0.18, "Vzz_axis": "towards a neighbouring Te", "isotope": "17O", "quadrupole_coupling_size_MHz": 7.14, "highest_NQR_line_MHz": 2.13}, "O2": {"Vzz_1e21_V_per_m2": 10.1, "asymmetry": 0.49, "Vzz_axis": "at 13° to its shortest bond (to Te)", "isotope": "17O", "quadrupole_coupling_size_MHz": 6.28, "highest_NQR_line_MHz": 1.8}, "O3": {"Vzz_1e21_V_per_m2": 10.2, "asymmetry": 0.15, "Vzz_axis": "towards a neighbouring Te", "isotope": "17O", "quadrupole_coupling_size_MHz": 6.32, "highest_NQR_line_MHz": 1.89}, "O4": {"Vzz_1e21_V_per_m2": 10.3, "asymmetry": 0.25, "Vzz_axis": "towards a neighbouring Te", "isotope": "17O", "quadrupole_coupling_size_MHz": 6.37, "highest_NQR_line_MHz": 1.89}}}, "ground_state": {"method": "r²SCAN+rVV10", "program": "dft", "energy_above_hull_meV_per_atom": 96, "magnetic_order": "none"}, "notes_on_the_results": {"notes": ["By Löwdin's projections, O1's p orbital along the axis of Vzz holds 1.46 electrons, and the two across it 1.79 each on average; O3's p orbital along the axis of Vzz holds 1.47 electrons, and the two across it 1.78 each on average; O4's p orbital along the axis of Vzz holds 1.47 electrons, and the two across it 1.77 each on average. These counts move charge from anions to cations, so they compare only between sites with like neighbours, and to about 0.03 electron. In our tests such counts followed large changes of a gradient, but not always those of about 10%.", "Where the asymmetry is near 1, Vzz's sign and axis say little."]}, "run_times": {"this_property": ["r²SCAN+rVV10 single point with electric field gradients (26 atoms, 72 k-points): 21 s on 16 vCPUs (AMD EPYC).", "r²SCAN+rVV10 single point (26 atoms, 72 k-points): 32 s on 16 vCPUs (AMD EPYC).", "Together these used 14 vCPU-minutes."]}}